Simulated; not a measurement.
{"material": "amorphous SiO₂/largely crystalline HfO₂ with an oxide layer of 50% Ba and 50% V", "family": "dipole layers between amorphous silica and largely crystalline hafnia", "design": {"dopant": "Ba", "codopant": "V", "share": 50}, "added_cations_1e14_per_cm2": {"Ba": 3.63, "V": 3.63}, "method": "Learned potentials made this structure. NEP89 quenched the two films, and PET-MAD relaxed them, and then, with every mass set to 25 u, melted the middle of the stack at 5000 K, held it at 3200 K for 4.5 ps, cooled it to 1400 K in 9 ps and then to 100 K, and relaxed it. r²SCAN at 500 eV (PAW, Γ point, dipole correction) then relaxed it for up to 12 steps, towards 0.12 eV/Å. Atoms tagged 0 stayed where the potentials put them, and those tagged 2 moved as one body. The undoped stacks' and crystalline oxides' values were calculated beforehand in the DFT code, with the same PAW files. A threshold shift is the vacuum step of a blank, which is the same stack with a layer of HfO₂, less this stack's.", "check_against_measurements": "This method missed its check: for six elements, differences between mean shifts were 0.32 V off, where 0.25 was allowed and predicting no change gives 0.44. That supports a large change's direction, and not its size. The other quantities are unchecked. No measured shift was compared for Ba. No measured shift was compared for V.", "limits": "There is no silicon channel, gate metal or fixed charge, and the layer was put at the interface by hand. The potentials have no explicit long-range electrostatics. PET-MAD's energies favour large dipoles more than r²SCAN's do, so it probably exaggerates differences between layers. The slab's free faces can set its gap. The melt's height is fixed by an assumed volume for each oxide, which the added thickness mostly repeats.", "note": "This is one small glass. Its step scatters from glass to glass by 0.6 to 1.2 V, depending on the layer, so only the mean of many is a prediction. A state's shares are as the DFT code divides it among the atoms, and another division would give other shares.", "zero_of_the_shifts": "The blank only adds HfO₂ to HfO₂, which should shift nothing, yet its vacuum step lies 0.26 ± 0.05 V from that of the stack with no layer, for an unknown cause. So the zero of these shifts is unsure by about that much, and those from the blank were mostly more negative than the measured ones.", "threshold_shift_of_all_cells_V": {"mean": -0.621, "standard_error": 0.083, "cells": 127, "mean_from_the_stack_with_no_layer": -0.362}, "r2SCAN": {"vacuum_step_hafnia_less_silica_eV": -2.154, "slab_gap_eV": 1.647, "highest_filled_state_shares": {"Si": 0.03, "O": 0.93, "Hf": 0.0, "V": 0.0, "Ba": 0.04}, "lowest_empty_state_shares": {"Si": 0.0, "O": 0.26, "Hf": 0.03, "V": 0.7, "Ba": 0.0}, "threshold_shift_V": 0.61, "largest_force_left_eV_per_angstrom": 0.15, "dopants": {"Ba": {"effective_coordination_number": 4.72, "oxygen_bond_angstrom": 2.679, "share_of_its_oxygens_on_Si": 0.4, "share_of_its_oxygens_on_Hf": 0.35}, "V": {"effective_coordination_number": 3.75, "oxygen_bond_angstrom": 1.714, "share_of_its_oxygens_on_Si": 0.19, "share_of_its_oxygens_on_Hf": 0.44}}, "Si_O_Si_bridges": 44, "oxygens_on_one_Si": 9, "O_O_bonds": 0}, "structure_from_the_learned_potentials": {"cell_angstrom": [10.5, 10.5, 30.0], "elements": "Si O Si Si Si O O O O Si O O Si O O O O O Si O O Si O O Si Si O Si O Si O O O O Si O O Si O Si O O O Si Si O Si Si Si O Si O O O Si O O O O O O O O Si O O O O O Si O O Hf O Hf O O O O O O Hf O O O Hf Hf O Hf O O Hf Hf Hf O O Hf O Hf O O Hf Hf Hf O Hf O O O Hf O O Hf Hf Hf O O O O O O Hf O O Hf O O O O O O O O O O Hf O O Hf Hf O O O O O V O Ba O O O O O Ba Ba O V O Ba O V O O V O O", "tags": "0000100111000100000111001101100111011011100001101100001110011011110010002212121222122121222221112111211221222211221221211221112222211111121111111111111111111111111111", "positions_angstrom": [[8.664, 9.329, 6.365], [10.185, 8.838, 6.304], [7.684, 6.596, 6.218], [7.259, 2.282, 8.644], [8.067, 8.682, 11.717], [2.057, 10.131, 6.286], [5.978, 1.662, 7.85], [2.545, 5.797, 11.559], [6.624, 6.087, 15.525], [2.749, 2.344, 9.239], [9.453, 3.037, 5.371], [3.985, 9.291, 7.761], [4.941, 5.082, 6.391], [10.202, 10.485, 9.465], [10.035, 4.465, 7.62], [1.264, 8.725, 8.35], [8.048, 9.364, 7.885], [1.68, 3.224, 8.417], [7.469, 8.053, 8.684], [4.32, 7.611, 12.092], [3.583, 7.301, 9.586], [5.016, 9.13, 11.926], [6.226, 5.941, 5.875], [8.746, 0.332, 5.755], [5.196, 4.371, 9.337], [3.853, 6.513, 10.961], [8.416, 2.32, 7.529], [9.195, 0.712, 10.489], [4.097, 3.209, 9.522], [5.539, 1.998, 6.304], [4.389, 0.881, 6.034], [0.75, 2.297, 15.612], [0.079, 8.113, 10.715], [7.843, 1.354, 9.836], [3.386, 0.126, 7.075], [2.157, 1.984, 10.688], [0.517, 4.989, 10.075], [2.026, 5.938, 6.239], [8.763, 10.148, 11.647], [7.069, 5.17, 19.72], [6.684, 3.68, 9.319], [6.88, 1.986, 5.382], [7.811, 8.13, 5.617], [4.512, 8.522, 9.062], [0.859, 4.606, 8.534], [9.993, 1.956, 11.174], [0.979, 2.188, 11.763], [1.22, 8.806, 6.728], [1.03, 5.173, 11.606], [5.026, 5.362, 10.675], [9.922, 4.499, 5.991], [8.8, 5.603, 5.596], [1.813, 5.718, 7.84], [5.887, 7.891, 8.544], [9.349, 6.374, 13.567], [1.082, 3.711, 12.307], [6.129, 5.712, 20.93], [4.932, 5.23, 7.995], [3.539, 5.602, 5.773], [1.991, 9.699, 10.744], [1.186, 1.176, 13.013], [0.9, 5.006, 5.475], [4.857, 9.489, 10.347], [0.77, 9.236, 9.808], [7.874, 8.037, 10.236], [8.471, 5.038, 13.597], [4.967, 3.49, 6.08], [1.839, 7.519, 5.986], [9.822, 6.816, 15.054], [8.409, 1.913, 5.958], [7.998, 6.759, 7.832], [3.024, 1.074, 8.319], [6.207, 5.216, 23.103], [7.319, 3.466, 22.812], [4.541, 2.335, 17.004], [10.04, 10.463, 22.615], [10.194, 10.375, 14.976], [7.649, 1.717, 24.626], [3.651, 9.828, 18.772], [4.84, 1.713, 24.578], [10.039, 3.459, 22.611], [3.543, 10.463, 24.202], [3.282, 6.973, 19.042], [2.07, 10.462, 22.81], [7.32, 10.468, 22.813], [9.734, 10.411, 20.377], [0.955, 1.713, 23.092], [0.691, 5.134, 20.906], [0.957, 8.713, 23.094], [2.398, 8.714, 24.624], [2.398, 1.716, 24.618], [8.795, 3.463, 24.2], [0.957, 5.212, 23.093], [4.577, 3.247, 20.436], [5.942, 1.544, 20.944], [8.671, 1.712, 20.85], [6.208, 8.717, 23.101], [2.377, 10.383, 15.098], [4.546, 7.096, 20.611], [3.585, 5.048, 20.644], [4.791, 10.466, 22.619], [1.991, 8.616, 19.376], [9.831, 7.027, 20.577], [8.794, 10.465, 24.202], [7.651, 5.214, 24.629], [1.961, 1.702, 19.094], [10.092, 1.714, 24.571], [4.841, 5.214, 24.577], [2.069, 6.963, 22.811], [6.204, 1.716, 23.102], [2.83, 1.293, 17.305], [0.945, 3.454, 18.924], [3.543, 6.962, 24.203], [3.541, 3.463, 24.202], [4.681, 10.351, 20.488], [10.038, 6.962, 22.611], [4.841, 8.713, 24.574], [0.643, 6.966, 19.082], [2.398, 5.213, 24.623], [8.782, 8.588, 20.195], [3.573, 3.407, 18.614], [8.797, 6.963, 24.202], [7.651, 8.719, 24.628], [0.686, 1.738, 20.853], [9.933, 3.369, 20.399], [3.326, 8.735, 20.964], [4.79, 6.964, 22.618], [10.093, 5.211, 24.568], [4.79, 3.463, 22.619], [2.07, 3.465, 22.806], [10.093, 8.708, 24.57], [6.141, 3.65, 16.57], [0.677, 8.712, 20.997], [4.089, 2.436, 14.756], [4.256, 8.033, 16.359], [3.444, 9.787, 16.716], [8.612, 5.316, 20.23], [7.319, 6.967, 22.818], [2.055, 5.241, 19.231], [7.458, 1.791, 19.224], [1.813, 5.596, 17.22], [5.859, 8.705, 20.83], [3.382, 1.567, 20.51], [6.739, 5.985, 18.35], [2.379, 6.809, 14.907], [5.936, 5.367, 16.795], [4.356, 10.195, 12.989], [9.646, 8.719, 16.801], [6.565, 8.958, 12.3], [8.709, 7.702, 12.825], [5.57, 1.389, 18.396], [1.896, 8.433, 17.173], [6.256, 1.588, 13.632], [1.385, 8.614, 12.916], [6.2, 4.324, 13.404], [8.811, 3.172, 18.69], [4.866, 1.002, 14.217], [6.398, 3.695, 19.57], [10.027, 4.405, 16.27], [5.07, 0.425, 15.899], [0.982, 0.904, 14.754], [4.261, 5.514, 16.673], [8.562, 0.236, 18.718], [2.854, 6.867, 16.429], [0.876, 10.405, 19.007], [0.209, 6.095, 12.635]]}, "structure_after_r2SCAN": {"cell_angstrom": [10.5, 10.5, 30.0], "elements": "Si O Si Si Si O O O O Si O O Si O O O O O Si O O Si O O Si Si O Si O Si O O O O Si O O Si O Si O O O Si Si O Si Si Si O Si O O O Si O O O O O O O O Si O O O O O Si O O Hf O Hf O O O O O O Hf O O O Hf Hf O Hf O O Hf Hf Hf O O Hf O Hf O O Hf Hf Hf O Hf O O O Hf O O Hf Hf Hf O O O O O O Hf O O Hf O O O O O O O O O O Hf O O Hf Hf O O O O O V O Ba O O O O O Ba Ba O V O Ba O V O O V O O", "tags": "0000100111000100000111001101100111011011100001101100001110011011110010002212121222122121222221112111211221222211221221211221112222211111121111111111111111111111111111", "positions_angstrom": [[8.664, 9.329, 6.365], [10.185, 8.838, 6.304], [7.684, 6.596, 6.218], [7.259, 2.282, 8.644], [8.575, 8.63, 11.519], [2.057, 10.131, 6.286], [5.978, 1.662, 7.85], [2.749, 5.705, 11.484], [6.8, 5.519, 14.905], [2.752, 2.343, 9.229], [9.453, 3.037, 5.371], [3.985, 9.291, 7.761], [4.941, 5.082, 6.391], [10.252, 10.657, 9.402], [10.035, 4.465, 7.62], [1.264, 8.725, 8.35], [8.048, 9.364, 7.885], [1.68, 3.224, 8.417], [7.469, 8.053, 8.684], [4.595, 7.54, 12.039], [3.623, 7.282, 9.607], [5.389, 9.013, 11.829], [6.226, 5.941, 5.875], [8.746, 0.332, 5.755], [5.215, 4.35, 9.296], [4.038, 6.48, 10.938], [8.416, 2.32, 7.529], [9.248, 0.825, 10.481], [4.114, 3.2, 9.498], [5.539, 1.998, 6.304], [4.389, 0.881, 6.034], [0.844, 1.853, 15.773], [-0.274, 8.402, 10.737], [7.85, 1.44, 9.882], [3.386, 0.126, 7.075], [2.183, 1.996, 10.687], [0.588, 4.984, 10.087], [2.026, 5.938, 6.239], [8.858, 10.272, 11.629], [7.291, 4.951, 19.224], [6.711, 3.686, 9.31], [6.88, 1.986, 5.382], [7.811, 8.13, 5.617], [4.512, 8.522, 9.062], [0.859, 4.606, 8.534], [10.017, 2.108, 11.154], [1.015, 2.24, 11.756], [1.22, 8.806, 6.728], [1.222, 5.159, 11.574], [5.181, 5.331, 10.619], [9.922, 4.499, 5.991], [8.8, 5.603, 5.596], [1.813, 5.718, 7.84], [5.887, 7.891, 8.544], [9.614, 6.322, 13.439], [1.204, 3.739, 12.344], [6.372, 5.619, 20.378], [4.932, 5.23, 7.995], [3.539, 5.602, 5.773], [1.991, 9.654, 10.645], [1.178, 1.214, 12.988], [0.9, 5.006, 5.475], [4.96, 9.467, 10.323], [0.706, 9.324, 9.783], [7.903, 7.929, 10.189], [8.967, 4.855, 13.33], [4.967, 3.49, 6.08], [1.839, 7.519, 5.986], [10.006, 6.617, 14.976], [8.409, 1.913, 5.958], [7.998, 6.759, 7.832], [3.024, 1.074, 8.319], [6.377, 4.971, 22.621], [7.488, 3.221, 22.33], [4.689, 2.124, 16.62], [10.21, 10.219, 22.133], [10.37, 10.042, 14.728], [7.819, 1.472, 24.144], [3.938, 9.45, 18.287], [5.01, 1.469, 24.096], [10.209, 3.214, 22.128], [3.712, 10.218, 23.719], [3.47, 6.701, 18.587], [2.24, 10.218, 22.327], [7.49, 10.224, 22.331], [9.914, 10.178, 19.897], [1.125, 1.468, 22.61], [0.894, 4.904, 20.456], [1.127, 8.469, 22.612], [2.568, 8.47, 24.142], [2.568, 1.471, 24.135], [8.965, 3.219, 23.717], [1.127, 4.967, 22.61], [4.737, 2.94, 19.958], [6.115, 1.313, 20.526], [8.825, 1.489, 20.395], [6.378, 8.473, 22.619], [2.547, 10.169, 14.789], [4.736, 6.89, 20.134], [3.821, 4.782, 20.185], [4.961, 10.222, 22.136], [2.182, 8.352, 18.871], [10.043, 6.782, 20.085], [8.964, 10.221, 23.719], [7.821, 4.97, 24.146], [2.068, 1.474, 18.588], [10.262, 1.47, 24.089], [5.011, 4.97, 24.095], [2.239, 6.719, 22.328], [6.374, 1.472, 22.62], [3.11, 0.94, 16.961], [1.074, 3.242, 18.478], [3.713, 6.718, 23.72], [3.71, 3.219, 23.719], [4.863, 10.135, 19.978], [10.208, 6.718, 22.129], [5.011, 8.468, 24.092], [0.845, 6.705, 18.597], [2.568, 4.968, 24.141], [9.001, 8.326, 19.597], [3.654, 3.169, 18.186], [8.967, 6.719, 23.72], [7.821, 8.475, 24.146], [0.83, 1.476, 20.362], [10.09, 3.155, 19.932], [3.488, 8.507, 20.485], [4.96, 6.719, 22.136], [10.263, 4.967, 24.085], [4.96, 3.219, 22.137], [2.24, 3.22, 22.324], [10.263, 8.464, 24.088], [6.446, 3.24, 16.331], [0.846, 8.46, 20.521], [4.339, 2.231, 14.501], [4.554, 7.705, 15.925], [3.746, 9.466, 16.27], [8.82, 5.058, 19.805], [7.489, 6.722, 22.336], [2.287, 4.962, 18.775], [7.616, 1.59, 18.785], [2.07, 5.294, 16.776], [6.045, 8.497, 20.374], [3.502, 1.281, 20.015], [7.13, 5.662, 17.769], [2.693, 6.473, 14.483], [6.214, 4.957, 16.301], [4.643, 10.074, 12.874], [9.535, 8.51, 16.555], [6.919, 8.914, 12.17], [8.895, 7.632, 12.802], [5.644, 1.179, 18.142], [2.178, 8.139, 16.7], [6.635, 1.474, 13.41], [1.718, 8.565, 12.735], [6.879, 4.022, 12.586], [8.957, 2.967, 18.247], [5.242, 0.862, 13.965], [6.571, 3.491, 19.201], [10.21, 4.171, 15.906], [5.393, 0.215, 15.615], [1.093, 0.652, 14.66], [4.542, 5.149, 16.328], [8.712, 0.034, 18.27], [3.123, 6.561, 16.01], [1.039, 10.134, 18.523], [0.492, 6.228, 12.504]]}, "run_times": ["melt and quench of 2 cells with the learned potential PET-MAD, 64 runs (166 atoms): 2,913 to 5,235 s each on 4 vCPUs (AMD EPYC, Intel Xeon).", "r²SCAN relaxation, 128 runs (166 atoms): 122 to 1,188 s each on 16 vCPUs (AMD EPYC, Intel Xeon).", "HSE06 single point, 4 runs (166 atoms): 581 to 1,053 s each on 16 vCPUs (AMD EPYC)."]}